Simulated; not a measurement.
{"material": "Sc₃FeC₄ on AlGaN₂(10-10)", "family": "contacts to nitride semiconductors", "design": {"semiconductor": "AlGaN2", "face": "(10-10)", "contact": "Sc3FeC4"}, "name": "Sc₃FeC₄ on AlGaN₂(10-10)", "semiconductor": "AlGaN2", "semiconductor_face": "(10-10)", "contact": "Sc3FeC4", "contact_structure": "relaxed from COD 4109720", "contact_space_group": "Immm", "spin": "parallel moments", "terminating_element": null, "segregated_element": null, "method": "Periodic cells of alternating semiconductor and contact, each with two interfaces and its own orientation of the contact, which takes the strain. The learned potential PET-MAD chose each cell's endings and arrangement. Our DFT code then relaxed all but the semiconductor's middle in r²SCAN (PAW, 480 eV). A barrier joins r²SCAN's Fermi level to the bulk's HSE06 band edges through the electrostatic potential in that middle, with spin–orbit coupling in the valence edge. It is the named face's, and the interface energy is the mean of that face's and the opposite one's. The interface energy is against the bulk semiconductor and the strained contact, whose strain energy is the learned potential's, at the chemical potentials given, which are in the middle of any range that is left free, and against the pure element for any added atoms. That with no reservoir has each cell at the potentials that favour it least, of those that the two crystals allow with the difference between the two mixed elements held as given. A relaxation has settled once its forces are under 0.12 eV/Å and the next step promises under 0.03 eV, or once they are under 0.35 eV/Å and two steps have gained under 0.03 eV.", "check_against_measurements": {"summary": "This method failed its comparison with measurements on such contacts. Against published electron barriers of 13 contacts on GaN and AlN, it was 1.16 eV off (root mean square), though studies of n-type and p-type layers differ by more than that among themselves. Within one study, the difference between two contacts was 1.00 eV off, which is worse than the 0.42 eV of predicting none. AlGaN₂, BN, most compounds and interface energies are unchecked. That comparison came before the search was made to favour stoichiometric faces, and a rerun of most of its cases was still worse than predicting none. The calculated gaps of GaN and AlN are 3.15 and 5.61 eV, against a measured 3.43 (Liu et al., MRS Proceedings) and 6.02 (Physical Review B 82, 075208, 2010). So these values are this method's, and aren't known to be a real contact's.", "properties": {}}, "notes": ["this face is nonpolar, but the ordered crystal's two sides differ, so the barrier is one side's, and is rough, as the potential's slope in the semiconductor's middle is followed in a straight line to the face", "every interface is clean and at 0 K; the search lets the outer 3 to 4 Å of each crystal mix, which for a reactive metal can take up most or all of the contact, as that may be only 11 Å thick", "the search is short and can miss the lowest arrangement, and the barriers have no image lowering or band bending", "the k-mesh is shifted to leave out the zone's centre, so states at a band's very edge aren't sampled; a negative barrier means that the Fermi level lies in the band, and its size is rough", "VASP supplied the band edges' small steps from the k-mesh to the true extrema, and the spin–orbit shift", "the two mixed elements' chemical potentials differ as the energies of formation of AlN and GaN do, or as nearly as the contact allows", "in choosing the cells, any more or less N than a stoichiometric face has was priced at whichever end of the semiconductor's range of chemical potentials favours it least", "the learned potential has no spin; in r²SCAN the moments were set parallel and no other order was tried, though the real crystal may be antiferromagnetic or nonmagnetic", "AlGaN₂ is an ordered crystal, which stands for the alloy with equal parts"], "electron_barrier_eV": 1.88, "hole_barrier_eV": 2.3, "hse06_band_gap_eV": 4.18, "interface_energy_J_per_m2": 0.71, "interface_energy_with_no_reservoir_J_per_m2": 1.75, "values_are": "means over the cells", "cells_without_a_result": 0, "barrier_standard_error_eV": 0.19, "barrier_standard_error_is": "from the 0.27 eV by which such a contact's cells usually scatter", "chemical_potentials_against_the_elements_eV": {"Al": -2.6, "Ga": -0.65, "N": -0.65, "Sc": -0.51, "Fe": -1.52, "C": -0.38}, "cells": [{"contact_face": "(011)", "contact_strains_percent": [-0.8, -1.0], "area_angstrom2": 64.1, "formula": "C47Al34Fe9Ga35N72Sc37", "electron_barrier_eV": 1.78, "hole_barrier_eV": 2.4, "interface_energy_J_per_m2": 0.76, "rough_electron_barrier_at_the_opposite_face_eV": 1.58, "k_mesh": [4, 4, 1], "largest_force_eV_per_angstrom": 0.106, "relaxation_settled": true, "thickest_mixed_layer_angstrom": 1.5, "contact_atoms": 93, "contact_atoms_over_3.6_angstrom_from_the_semiconductors": 61, "structure_from_the_learned_potential": {"lattice_angstrom": [[6.291, 5.098, 0.0], [-6.291, 5.098, 0.0], [-3.056, -0.29, 40.965]], "species": ["Sc", "Sc", "C", "C", "Sc", "C", "C", "C", "C", "Sc", "C", "C", "Sc", "Sc", "C", "C", "C", "C", "N", "Sc", "Sc", "Sc", "Sc", "N", "N", "Al", "Al", "N", "N", "Ga", "N", "Ga", "N", "N", "Ga", "Ga", "Al", "N", "Al", "N", "Al", "Al", "N", "N", "N", "N", "N", "N", "Ga", "Ga", "Ga", "Ga", "Al", "N", "Al", "N", "Al", "N", "Al", "N", "Ga", "N", "Ga", "N", "Ga", "N", "Ga", "N", "Al", "N", "Al", "N", "Al", "N", "Al", "N", "Ga", "N", "Ga", "N", "Ga", "N", "Ga", "N", "Al", "N", "Al", "N", "Al", "N", "Al", "N", "Ga", "N", "Ga", "N", "Ga", "N", "Ga", "N", "Al", "N", "Al", "N", "Al", "N", "Al", "N", "Ga", "N", "Ga", "N", "Ga", "N", "Ga", "N", "Al", "N", "Al", "N", "Al", "N", "Al", "N", "Ga", "N", "Ga", "N", "Ga", "N", "Ga", "N", "Al", "Al", "Al", "Al", "N", "N", "N", "N", "N", "N", "Ga", "Ga", "Ga", "N", "N", "Ga", "Al", "Al", "N", "Al", "N", "Al", "N", "N", "Ga", "N", "N", "N", "N", "Ga", "Ga", "Sc", "Sc", "Sc", "C", "C", "Sc", "C", "Sc", "Sc", "C", "C", "C", "C", "C", "C", "Sc", "C", "Sc", "C", "Sc", "Fe", "Fe", "Fe", "Sc", "Sc", "Sc", "C", "C", "C", "C", "C", "C", "Sc", "Sc", "Sc", "C", "C", "C", "C", "C", "C", "Sc", "Sc", "Sc", "Fe", "Fe", "Fe", "Sc", "Sc", "Sc", "C", "C", "C", "C", "C", "C", "Sc", "Sc", "Sc", "C", "C", "C", "C", "C", "C", "Sc", "Sc", "Sc", "Fe", "Fe", "Fe"], "cartesian_positions_angstrom": [[-2.007, 3.78, -15.787], [-1.97, 7.283, -15.735], [0.394, 3.808, -15.685], [0.463, 7.212, -15.634], [4.484, 5.511, -15.502], [-5.748, 5.569, -15.355], [-3.265, 5.565, -14.651], [3.158, 7.219, -14.586], [3.213, 3.86, -14.541], [1.502, 5.476, -14.464], [-0.268, 3.92, -14.439], [-0.133, 7.232, -14.39], [1.497, 8.81, -14.139], [1.515, 2.334, -14.09], [0.159, 0.471, -14.024], [3.511, 6.282, -13.559], [3.532, 4.876, -13.453], [-3.043, 5.648, -13.358], [0.277, 4.145, -13.193], [-1.69, 2.988, -12.967], [-1.741, 8.032, -12.967], [0.026, 5.764, -11.72], [-0.034, 0.166, -11.663], [-0.072, 8.089, -11.517], [-3.008, 3.312, -11.38], [3.144, 4.964, -11.349], [-3.108, 5.176, -11.321], [3.089, 3.081, -11.319], [1.657, 5.731, -10.514], [1.676, 7.735, -10.525], [-4.683, 5.642, -10.456], [1.417, 2.517, -10.484], [-1.576, 5.706, -10.41], [4.625, 5.623, -10.426], [-1.39, 2.499, -10.369], [-1.632, 7.653, -10.276], [1.576, 5.114, -8.664], [1.574, 8.3, -8.68], [-4.718, 5.096, -8.63], [1.558, 3.212, -8.669], [-1.565, 5.086, -8.608], [4.706, 5.111, -8.598], [-1.566, 3.196, -8.602], [-1.572, 8.325, -8.543], [0.012, 5.676, -7.735], [0.005, 0.587, -7.727], [-3.148, 5.672, -7.722], [3.128, 5.676, -7.718], [3.134, 7.633, -7.722], [0.026, 7.636, -7.707], [-3.178, 7.636, -7.702], [0.016, 2.55, -7.692], [0.005, 5.11, -5.896], [0.002, 3.217, -5.9], [-3.146, 5.104, -5.893], [-3.148, 3.21, -5.916], [3.141, 5.107, -5.893], [3.139, 3.213, -5.906], [0.002, 0.01, -5.894], [0.006, 8.31, -5.908], [-1.573, 2.55, -4.994], [4.718, 5.681, -4.994], [1.573, 7.647, -4.994], [1.573, 5.681, -4.994], [1.573, 2.55, -4.994], [-4.718, 5.681, -4.994], [-1.573, 7.647, -4.994], [-1.573, 5.681, -4.994], [1.573, 5.109, -3.178], [1.573, 3.217, -3.178], [-1.573, 5.109, -3.178], [-1.573, 3.217, -3.178], [4.718, 5.109, -3.178], [-1.573, 8.314, -3.178], [-4.718, 5.109, -3.178], [1.573, 8.314, -3.178], [0.0, 2.55, -2.27], [0.0, 0.584, -2.27], [-3.145, 2.55, -2.27], [3.145, 5.681, -2.27], [3.145, 2.55, -2.27], [-3.145, 5.681, -2.27], [0.0, 7.647, -2.27], [0.0, 5.681, -2.27], [3.145, 5.109, -0.454], [3.145, 3.217, -0.454], [0.0, 5.109, -0.454], [0.0, 3.217, -0.454], [0.0, 0.012, -0.454], [0.0, 8.314, -0.454], [-3.145, 5.109, -0.454], [-3.145, 3.217, -0.454], [1.573, 2.55, 0.454], [-4.718, 5.681, 0.454], [-1.573, 2.55, 0.454], [4.718, 5.681, 0.454], [-1.573, 7.647, 0.454], [-1.573, 5.681, 0.454], [1.573, 7.647, 0.454], [1.573, 5.681, 0.454], [4.718, 5.109, 2.27], [-1.573, 8.314, 2.27], [1.573, 5.109, 2.27], [1.573, 3.217, 2.27], [-4.718, 5.109, 2.27], [1.573, 8.314, 2.27], [-1.573, 5.109, 2.27], [-1.573, 3.217, 2.27], [3.145, 2.55, 3.178], [-3.145, 5.681, 3.178], [0.0, 2.55, 3.178], [0.0, 0.584, 3.178], [0.0, 7.647, 3.178], [0.0, 5.681, 3.178], [-3.145, 2.55, 3.178], [3.145, 5.681, 3.178], [0.0, 0.012, 4.994], [0.0, 8.314, 4.994], [3.145, 5.109, 4.994], [3.145, 3.217, 4.994], [-3.145, 5.109, 4.994], [-3.145, 3.217, 4.994], [0.0, 5.109, 4.994], [0.0, 3.217, 4.994], [-1.576, 7.648, 5.892], [-1.579, 5.685, 5.907], [1.573, 2.55, 5.889], [-4.713, 5.684, 5.901], [1.58, 7.652, 5.896], [1.579, 5.689, 5.897], [-1.578, 2.555, 5.9], [4.712, 5.686, 5.901], [1.6, 5.113, 7.686], [-4.7, 5.106, 7.696], [4.699, 5.11, 7.694], [-1.592, 5.109, 7.704], [1.573, 3.219, 7.724], [-1.59, 8.309, 7.74], [-1.591, 3.218, 7.744], [1.599, 8.311, 7.742], [-0.002, 0.601, 8.541], [0.014, 5.696, 8.55], [0.011, 7.653, 8.582], [-0.01, 2.556, 8.613], [-3.17, 7.626, 8.625], [3.149, 5.681, 8.655], [-3.153, 5.667, 8.662], [3.158, 7.653, 8.7], [0.052, 5.049, 10.274], [-0.002, 0.065, 10.298], [0.012, 8.356, 10.443], [3.158, 5.102, 10.47], [-0.008, 3.192, 10.454], [-3.174, 5.102, 10.507], [3.106, 3.2, 10.509], [-3.156, 3.205, 10.601], [-1.57, 7.628, 11.206], [-1.491, 5.702, 11.243], [1.549, 5.653, 11.347], [-4.785, 5.689, 11.36], [4.764, 5.566, 11.369], [1.531, 7.601, 11.379], [1.518, 2.54, 11.402], [-1.53, 2.491, 11.761], [-0.154, 5.638, 12.894], [-0.014, 9.87, 12.949], [1.233, 3.388, 13.311], [0.92, 7.729, 13.39], [2.918, 5.31, 13.716], [-1.901, 1.97, 14.054], [-3.38, 6.817, 14.095], [-3.482, 3.665, 14.214], [4.548, 3.845, 14.217], [-1.717, 5.268, 14.385], [1.218, 6.838, 14.423], [-4.974, 5.316, 14.639], [1.486, 3.535, 14.596], [3.901, 6.946, 15.334], [0.031, 1.848, 15.387], [3.96, 3.554, 15.402], [0.119, 8.607, 15.522], [-2.333, 5.256, 15.605], [0.128, 5.256, 15.701], [2.153, 6.88, 16.285], [2.144, 3.543, 16.293], [-4.148, 5.316, 16.404], [-2.059, 6.969, 17.136], [-2.08, 3.521, 17.119], [4.233, 5.258, 17.038], [0.275, 6.946, 17.218], [0.249, 3.499, 17.19], [-6.028, 5.271, 17.19], [3.04, 6.92, 18.188], [3.048, 3.555, 18.199], [-3.264, 5.251, 18.26], [1.396, 1.845, 18.381], [1.401, 8.65, 18.374], [1.421, 5.232, 18.415], [-0.222, 3.532, 18.545], [6.053, 5.245, 18.538], [-0.208, 6.944, 18.573], [2.562, 3.543, 19.556], [-3.752, 5.244, 19.597], [2.562, 6.936, 19.544], [-1.402, 8.656, 19.652], [-1.402, 5.237, 19.661], [-1.405, 1.829, 19.652], [0.696, 6.937, 20.429], [0.696, 3.54, 20.427], [-5.607, 5.245, 20.452], [-3.503, 6.959, 21.196], [-3.503, 3.524, 21.191], [2.799, 5.239, 21.217], [-1.16, 6.939, 21.283], [-1.163, 3.537, 21.278], [5.121, 5.247, 21.332], [1.608, 6.932, 22.312], [1.627, 3.548, 22.318], [-4.726, 5.24, 22.279], [-0.031, 1.873, 22.476], [-0.038, 8.62, 22.472], [-0.01, 5.229, 22.481], [-1.654, 3.54, 22.627], [4.637, 5.239, 22.692], [-1.659, 6.929, 22.624], [1.148, 3.585, 23.675], [-5.183, 5.261, 23.636], [1.121, 6.873, 23.665], [3.48, 3.551, 23.779], [-2.87, 5.219, 23.696], [3.462, 6.942, 23.775], [-0.771, 6.814, 24.505], [-0.738, 3.645, 24.513], [5.557, 5.292, 24.625]]}, "structure_relaxed_in_r2scan": {"lattice_angstrom": [[6.291, 5.098, 0.0], [-6.291, 5.098, 0.0], [-3.127, -0.291, 41.046]], "species": ["Sc", "Sc", "C", "C", "Sc", "C", "C", "C", "C", "Sc", "C", "C", "Sc", "Sc", "C", "C", "C", "C", "N", "Sc", "Sc", "Sc", "Sc", "N", "N", "Al", "Al", "N", "N", "Ga", "N", "Ga", "N", "N", "Ga", "Ga", "Al", "N", "Al", "N", "Al", "Al", "N", "N", "N", "N", "N", "N", "Ga", "Ga", "Ga", "Ga", "Al", "N", "Al", "N", "Al", "N", "Al", "N", "Ga", "N", "Ga", "N", "Ga", "N", "Ga", "N", "Al", "N", "Al", "N", "Al", "N", "Al", "N", "Ga", "N", "Ga", "N", "Ga", "N", "Ga", "N", "Al", "N", "Al", "N", "Al", "N", "Al", "N", "Ga", "N", "Ga", "N", "Ga", "N", "Ga", "N", "Al", "N", "Al", "N", "Al", "N", "Al", "N", "Ga", "N", "Ga", "N", "Ga", "N", "Ga", "N", "Al", "N", "Al", "N", "Al", "N", "Al", "N", "Ga", "N", "Ga", "N", "Ga", "N", "Ga", "N", "Al", "Al", "Al", "Al", "N", "N", "N", "N", "N", "N", "Ga", "Ga", "Ga", "N", "N", "Ga", "Al", "Al", "N", "Al", "N", "Al", "N", "N", "Ga", "N", "N", "N", "N", "Ga", "Ga", "Sc", "Sc", "Sc", "C", "C", "Sc", "C", "Sc", "Sc", "C", "C", "C", "C", "C", "C", "Sc", "C", "Sc", "C", "Sc", "Fe", "Fe", "Fe", "Sc", "Sc", "Sc", "C", "C", "C", "C", "C", "C", "Sc", "Sc", "Sc", "C", "C", "C", "C", "C", "C", "Sc", "Sc", "Sc", "Fe", "Fe", "Fe", "Sc", "Sc", "Sc", "C", "C", "C", "C", "C", "C", "Sc", "Sc", "Sc", "C", "C", "C", "C", "C", "C", "Sc", "Sc", "Sc", "Fe", "Fe", "Fe"], "cartesian_positions_angstrom": [[-2.01, 3.749, -15.787], [-1.956, 7.273, -15.717], [0.381, 3.813, -15.681], [0.41, 7.214, -15.621], [4.459, 5.494, -15.47], [-5.83, 5.525, -15.407], [-3.264, 5.525, -14.666], [3.143, 7.211, -14.582], [3.186, 3.832, -14.527], [1.491, 5.474, -14.464], [-0.283, 3.906, -14.433], [-0.154, 7.132, -14.344], [1.431, 8.837, -14.241], [1.482, 2.258, -14.167], [0.077, 0.446, -14.015], [3.461, 6.273, -13.516], [3.485, 4.851, -13.461], [-2.998, 5.606, -13.38], [0.237, 4.147, -13.19], [-1.766, 2.999, -12.98], [-1.78, 8.045, -12.95], [0.027, 5.776, -11.752], [-0.034, 0.127, -11.716], [-0.08, 8.098, -11.473], [-3.003, 3.306, -11.319], [3.147, 4.989, -11.361], [-3.102, 5.17, -11.328], [3.093, 3.097, -11.285], [1.646, 5.735, -10.503], [1.667, 7.735, -10.512], [-4.684, 5.64, -10.466], [1.424, 2.507, -10.481], [-1.574, 5.721, -10.411], [4.639, 5.628, -10.418], [-1.408, 2.492, -10.358], [-1.628, 7.66, -10.267], [1.574, 5.117, -8.676], [1.572, 8.305, -8.659], [-4.719, 5.1, -8.648], [1.555, 3.216, -8.651], [-1.562, 5.093, -8.628], [4.709, 5.113, -8.607], [-1.559, 3.203, -8.588], [-1.57, 8.329, -8.524], [0.011, 5.682, -7.732], [0.008, 0.591, -7.724], [-3.147, 5.676, -7.723], [3.13, 5.682, -7.715], [3.136, 7.638, -7.724], [0.027, 7.638, -7.704], [-3.177, 7.638, -7.706], [0.017, 2.552, -7.691], [0.004, 5.111, -5.906], [0.003, 3.218, -5.89], [-3.146, 5.105, -5.904], [-3.148, 3.211, -5.909], [3.14, 5.108, -5.902], [3.138, 3.213, -5.898], [0.002, 0.01, -5.903], [0.007, 8.311, -5.898], [-1.573, 2.55, -4.994], [4.718, 5.681, -4.994], [1.573, 7.647, -4.994], [1.573, 5.681, -4.994], [1.573, 2.55, -4.994], [-4.718, 5.681, -4.994], [-1.573, 7.647, -4.994], [-1.573, 5.681, -4.994], [1.573, 5.109, -3.178], [1.573, 3.217, -3.178], [-1.573, 5.109, -3.178], [-1.573, 3.217, -3.178], [4.718, 5.109, -3.178], [-1.573, 8.314, -3.178], [-4.718, 5.109, -3.178], [1.573, 8.314, -3.178], [0.0, 2.55, -2.27], [0.0, 0.584, -2.27], [-3.145, 2.55, -2.27], [3.145, 5.681, -2.27], [3.145, 2.55, -2.27], [-3.145, 5.681, -2.27], [0.0, 7.647, -2.27], [0.0, 5.681, -2.27], [3.145, 5.109, -0.454], [3.145, 3.217, -0.454], [0.0, 5.109, -0.454], [0.0, 3.217, -0.454], [0.0, 0.012, -0.454], [0.0, 8.314, -0.454], [-3.145, 5.109, -0.454], [-3.145, 3.217, -0.454], [1.573, 2.55, 0.454], [-4.718, 5.681, 0.454], [-1.573, 2.55, 0.454], [4.718, 5.681, 0.454], [-1.573, 7.647, 0.454], [-1.573, 5.681, 0.454], [1.573, 7.647, 0.454], [1.573, 5.681, 0.454], [4.718, 5.109, 2.27], [-1.573, 8.314, 2.27], [1.573, 5.109, 2.27], [1.573, 3.217, 2.27], [-4.718, 5.109, 2.27], [1.573, 8.314, 2.27], [-1.573, 5.109, 2.27], [-1.573, 3.217, 2.27], [3.145, 2.55, 3.178], [-3.145, 5.681, 3.178], [0.0, 2.55, 3.178], [0.0, 0.584, 3.178], [0.0, 7.647, 3.178], [0.0, 5.681, 3.178], [-3.145, 2.55, 3.178], [3.145, 5.681, 3.178], [0.0, 0.012, 4.994], [0.0, 8.314, 4.994], [3.145, 5.109, 4.994], [3.145, 3.217, 4.994], [-3.145, 5.109, 4.994], [-3.145, 3.217, 4.994], [0.0, 5.109, 4.994], [0.0, 3.217, 4.994], [-1.575, 7.65, 5.907], [-1.577, 5.689, 5.892], [1.574, 2.551, 5.902], [-4.713, 5.686, 5.888], [1.578, 7.653, 5.914], [1.58, 5.692, 5.883], [-1.578, 2.556, 5.913], [4.712, 5.689, 5.89], [1.602, 5.121, 7.687], [-4.699, 5.11, 7.697], [4.701, 5.116, 7.698], [-1.588, 5.12, 7.706], [1.58, 3.225, 7.717], [-1.584, 8.315, 7.735], [-1.589, 3.226, 7.738], [1.592, 8.314, 7.746], [0.0, 0.612, 8.525], [0.019, 5.706, 8.529], [0.002, 7.663, 8.629], [-0.006, 2.562, 8.618], [-3.159, 7.634, 8.647], [3.151, 5.694, 8.636], [-3.152, 5.676, 8.635], [3.159, 7.661, 8.714], [0.043, 5.062, 10.268], [0.011, 0.086, 10.296], [0.002, 8.384, 10.459], [3.156, 5.111, 10.469], [-0.005, 3.203, 10.437], [-3.157, 5.124, 10.505], [3.112, 3.212, 10.482], [-3.145, 3.217, 10.587], [-1.595, 7.673, 11.353], [-1.48, 5.71, 11.181], [1.542, 5.666, 11.317], [-4.771, 5.713, 11.327], [4.766, 5.616, 11.327], [1.539, 7.612, 11.378], [1.528, 2.555, 11.387], [-1.52, 2.502, 11.761], [-0.159, 5.745, 12.866], [-0.039, 9.803, 12.933], [1.293, 3.358, 13.289], [0.957, 7.74, 13.396], [2.971, 5.333, 13.808], [-1.816, 1.996, 14.051], [-3.319, 6.791, 14.098], [-3.443, 3.615, 14.232], [4.623, 3.86, 14.235], [-1.672, 5.262, 14.35], [1.273, 6.839, 14.44], [-4.939, 5.294, 14.632], [1.521, 3.518, 14.563], [4.008, 6.954, 15.368], [0.049, 1.836, 15.393], [4.038, 3.527, 15.421], [0.125, 8.595, 15.539], [-2.266, 5.222, 15.596], [0.118, 5.244, 15.693], [2.167, 6.898, 16.29], [2.12, 3.532, 16.29], [-4.138, 5.279, 16.363], [-2.045, 6.966, 17.121], [-2.05, 3.497, 17.123], [4.238, 5.235, 17.038], [0.281, 6.921, 17.238], [0.253, 3.488, 17.208], [-6.038, 5.245, 17.217], [3.045, 6.915, 18.218], [3.055, 3.535, 18.212], [-3.251, 5.238, 18.259], [1.42, 1.844, 18.401], [1.423, 8.629, 18.391], [1.431, 5.203, 18.417], [-0.215, 3.511, 18.578], [6.074, 5.246, 18.577], [-0.189, 6.934, 18.612], [2.542, 3.535, 19.595], [-3.771, 5.228, 19.619], [2.533, 6.915, 19.587], [-1.437, 8.641, 19.673], [-1.437, 5.207, 19.686], [-1.435, 1.841, 19.681], [0.661, 6.915, 20.464], [0.665, 3.523, 20.466], [-5.643, 5.244, 20.471], [-3.537, 6.955, 21.254], [-3.54, 3.518, 21.249], [2.767, 5.208, 21.262], [-1.207, 6.93, 21.331], [-1.22, 3.525, 21.323], [5.082, 5.234, 21.365], [1.532, 6.899, 22.342], [1.561, 3.545, 22.372], [-4.779, 5.234, 22.33], [-0.097, 1.86, 22.54], [-0.107, 8.628, 22.529], [-0.084, 5.197, 22.535], [-1.729, 3.534, 22.691], [4.584, 5.247, 22.75], [-1.718, 6.911, 22.69], [1.076, 3.554, 23.737], [-5.242, 5.24, 23.707], [1.047, 6.904, 23.702], [3.39, 3.575, 23.858], [-2.952, 5.208, 23.78], [3.382, 6.909, 23.852], [-0.859, 6.83, 24.566], [-0.82, 3.592, 24.59], [5.531, 5.272, 24.665]]}}, {"contact_face": "(011)", "contact_strains_percent": [3.6, -5.2], "area_angstrom2": 64.1, "formula": "C46Al34Fe9Ga34N72Sc37", "electron_barrier_eV": 1.99, "hole_barrier_eV": 2.2, "interface_energy_J_per_m2": 0.65, "rough_electron_barrier_at_the_opposite_face_eV": 2.06, "k_mesh": [4, 4, 1], "largest_force_eV_per_angstrom": 0.136, "relaxation_settled": true, "thickest_mixed_layer_angstrom": 0.0, "contact_atoms": 92, "contact_atoms_over_3.6_angstrom_from_the_semiconductors": 66, "structure_from_the_learned_potential": {"lattice_angstrom": [[-6.291, 0.0, 0.0], [-3.145, -10.195, 0.0], [-1.075, 2.219, 40.61]], "species": ["Sc", "C", "Sc", "Sc", "C", "C", "C", "C", "C", "C", "C", "Sc", "C", "Sc", "Sc", "C", "Sc", "Sc", "Sc", "N", "N", "N", "N", "Al", "Al", "N", "N", "Ga", "N", "Ga", "Ga", "Ga", "N", "Al", "Al", "N", "Al", "N", "N", "N", "Al", "N", "N", "N", "N", "Ga", "Ga", "Ga", "Ga", "Al", "N", "Al", "N", "Al", "N", "Al", "N", "Ga", "N", "Ga", "N", "Ga", "N", "Ga", "N", "Al", "N", "Al", "N", "Al", "N", "Al", "N", "Ga", "N", "Ga", "N", "Ga", "N", "Ga", "N", "Al", "N", "Al", "N", "Al", "N", "Al", "N", "Ga", "N", "Ga", "N", "Ga", "N", "Ga", "N", "Al", "N", "Al", "N", "Al", "N", "Al", "N", "Ga", "N", "Ga", "N", "Ga", "N", "Ga", "N", "Al", "N", "Al", "N", "Al", "N", "Al", "N", "Ga", "N", "Ga", "N", "Ga", "N", "Ga", "N", "Al", "Al", "Al", "Al", "N", "N", "N", "N", "N", "N", "N", "Ga", "N", "Ga", "Ga", "Ga", "Al", "Al", "Al", "N", "Al", "N", "N", "N", "N", "N", "N", "Ga", "Ga", "N", "Sc", "Sc", "Sc", "Sc", "Sc", "C", "C", "C", "Sc", "C", "C", "Sc", "C", "C", "C", "C", "C", "Sc", "Sc", "C", "C", "Sc", "Fe", "Fe", "Fe", "Sc", "Sc", "Sc", "C", "C", "C", "C", "C", "C", "Sc", "Sc", "Sc", "C", "C", "C", "C", "C", "C", "Sc", "Sc", "Sc", "Fe", "Fe", "Fe", "Sc", "Sc", "Sc", "C", "C", "C", "C", "C", "C", "Sc", "Sc", "Sc", "C", "C", "C", "C", "C", "C", "Sc", "Sc", "Sc", "Fe", "Fe", "Fe"], "cartesian_positions_angstrom": [[-7.942, -8.524, -15.316], [-5.466, -7.758, -15.24], [-2.558, -4.954, -15.072], [-3.575, -1.807, -14.969], [-6.671, -4.415, -14.911], [-1.276, -0.919, -14.952], [-3.097, -7.026, -14.452], [-5.417, -0.328, -14.315], [-4.179, -3.707, -14.013], [-6.229, -7.759, -14.172], [-1.967, -0.529, -13.909], [-5.065, -5.762, -13.889], [-7.078, -4.715, -13.509], [-6.187, -2.573, -13.457], [-4.053, -8.572, -13.33], [-8.459, -9.972, -13.141], [-7.86, -6.888, -12.864], [-3.139, -4.12, -11.91], [-3.175, -0.135, -11.735], [-3.15, -7.41, -11.601], [-6.278, -1.922, -11.4], [-3.142, -2.128, -11.368], [-6.357, -6.941, -11.332], [-6.152, -0.07, -11.223], [-6.359, -5.05, -11.255], [-4.669, -9.644, -10.555], [-4.762, -4.488, -10.512], [-4.728, -7.636, -10.507], [-1.582, -4.456, -10.434], [-1.514, -2.502, -10.393], [-4.765, -2.532, -10.381], [-7.913, -7.752, -10.348], [-7.804, -9.678, -10.316], [-4.709, -5.093, -8.683], [-1.571, 0.028, -8.655], [-4.709, -6.996, -8.685], [-1.597, -5.084, -8.652], [-7.887, -6.98, -8.621], [-1.564, -1.863, -8.603], [-4.724, -1.902, -8.582], [-4.692, -0.013, -8.545], [-6.292, -4.534, -7.74], [-3.158, -4.52, -7.735], [-3.152, -9.612, -7.712], [-6.262, -9.6, -7.705], [-6.285, -7.635, -7.728], [-3.162, -7.652, -7.708], [-3.137, -2.562, -7.705], [-6.297, -2.573, -7.689], [-3.148, -5.087, -5.903], [-3.15, -6.981, -5.907], [-6.289, -5.09, -5.907], [-6.289, -6.984, -5.916], [-3.151, -10.186, -5.892], [-6.292, -1.886, -5.898], [-6.281, -10.183, -5.889], [-3.144, -1.885, -5.904], [-4.718, -7.645, -4.994], [-4.718, -9.611, -4.994], [-7.864, -7.645, -4.994], [-7.864, -9.611, -4.994], [-1.573, -2.548, -4.994], [-1.573, -4.514, -4.994], [-4.718, -2.548, -4.994], [-4.718, -4.514, -4.994], [-1.573, -5.086, -3.178], [-7.864, -6.978, -3.178], [-4.718, -5.086, -3.178], [-4.718, -6.978, -3.178], [-7.864, -10.184, -3.178], [-4.718, -1.881, -3.178], [-4.718, -10.184, -3.178], [-1.573, -1.881, -3.178], [-3.145, -7.645, -2.27], [-3.145, -9.611, -2.27], [-6.291, -7.645, -2.27], [-6.291, -9.611, -2.27], [-6.291, -2.548, -2.27], [-6.291, -4.514, -2.27], [-3.145, -2.548, -2.27], [-3.145, -4.514, -2.27], [-6.291, -5.086, -0.454], [-6.291, -6.978, -0.454], [-3.145, -5.086, -0.454], [-3.145, -6.978, -0.454], [-6.291, -10.184, -0.454], [-3.145, -1.881, -0.454], [-3.145, -10.184, -0.454], [-6.291, -1.881, -0.454], [-7.864, -7.645, 0.454], [-7.864, -9.611, 0.454], [-4.718, -7.645, 0.454], [-4.718, -9.611, 0.454], [-4.718, -2.548, 0.454], [-4.718, -4.514, 0.454], [-1.573, -2.548, 0.454], [-1.573, -4.514, 0.454], [-4.718, -5.086, 2.27], [-4.718, -6.978, 2.27], [-1.573, -5.086, 2.27], [-7.864, -6.978, 2.27], [-4.718, -10.184, 2.27], [-1.573, -1.881, 2.27], [-7.864, -10.184, 2.27], [-4.718, -1.881, 2.27], [-6.291, -7.645, 3.178], [-6.291, -9.611, 3.178], [-3.145, -7.645, 3.178], [-3.145, -9.611, 3.178], [-3.145, -2.548, 3.178], [-3.145, -4.514, 3.178], [-6.291, -2.548, 3.178], [-6.291, -4.514, 3.178], [-3.145, -5.086, 4.994], [-3.145, -6.978, 4.994], [-6.291, -5.086, 4.994], [-6.291, -6.978, 4.994], [-3.145, -10.184, 4.994], [-6.291, -1.881, 4.994], [-6.291, -10.184, 4.994], [-3.145, -1.881, 4.994], [-4.722, -7.643, 5.889], [-4.721, -9.609, 5.905], [-7.862, -7.646, 5.886], [-7.859, -9.612, 5.911], [-1.571, -2.543, 5.906], [-1.575, -4.506, 5.896], [-4.717, -2.54, 5.905], [-4.719, -4.504, 5.895], [-1.574, 0.005, 7.702], [-4.723, -5.077, 7.689], [-7.874, -5.082, 7.691], [-4.699, 0.013, 7.716], [-7.868, -6.982, 7.705], [-4.739, -6.975, 7.715], [-1.559, -1.886, 7.75], [-4.708, -1.877, 7.753], [-3.146, -9.607, 8.594], [-6.299, -4.506, 8.585], [-3.155, -4.489, 8.598], [-3.159, -7.635, 8.592], [-6.272, -9.618, 8.654], [-6.305, -7.656, 8.617], [-6.272, -2.55, 8.663], [-3.137, -2.529, 8.664], [-6.296, -0.007, 10.351], [-6.318, -5.104, 10.355], [-3.172, -5.077, 10.382], [-3.156, -6.95, 10.384], [-3.081, 0.048, 10.491], [-6.374, -6.993, 10.456], [-6.25, -1.884, 10.544], [-3.072, -1.858, 10.532], [-7.864, -9.614, 11.326], [-1.575, -4.554, 11.26], [-4.776, -4.617, 11.298], [-7.95, -7.664, 11.307], [-1.526, -2.619, 11.386], [-4.651, -9.547, 11.452], [-4.739, -7.449, 11.587], [-4.59, -2.426, 11.8], [-3.048, -9.65, 12.988], [-7.764, -5.25, 13.241], [-4.781, -5.011, 13.313], [-8.511, -7.397, 13.352], [-3.204, -3.586, 13.557], [-4.67, -1.063, 13.854], [-6.277, -9.304, 13.749], [-5.426, -7.109, 13.921], [-6.303, -4.028, 14.461], [-1.704, -2.178, 14.425], [-1.223, 0.112, 14.649], [-8.233, -8.17, 14.463], [-2.968, -4.235, 14.714], [-3.874, -1.031, 14.906], [-5.914, -7.279, 15.159], [-3.362, -6.682, 15.437], [-4.67, -3.014, 15.604], [-6.841, -3.652, 15.683], [-1.456, -0.471, 15.868], [-8.725, -9.977, 15.784], [-2.298, -4.258, 16.447], [-3.208, -0.95, 16.598], [-7.375, -7.777, 16.303], [-6.161, -5.45, 16.95], [-0.82, -2.086, 17.325], [-5.048, -8.836, 17.099], [-3.977, -4.846, 17.246], [-4.95, -1.438, 17.428], [-2.872, -8.189, 17.239], [-1.425, -4.124, 18.294], [-2.467, -0.689, 18.418], [-6.644, -7.474, 18.224], [-2.385, -6.226, 18.392], [-3.438, -2.866, 18.509], [-7.608, -9.594, 18.533], [-4.452, -5.002, 18.571], [-5.417, -1.57, 18.772], [-3.348, -8.366, 18.601], [-1.894, -4.249, 19.646], [-2.946, -0.833, 19.746], [-7.119, -7.584, 19.584], [-6.011, -3.627, 19.757], [-0.751, -0.156, 19.796], [-4.947, -6.992, 19.686], [-3.598, -4.747, 20.491], [-4.63, -1.347, 20.603], [-2.527, -8.102, 20.509], [-7.472, -5.891, 21.265], [-2.223, -2.467, 21.318], [-6.408, -9.255, 21.335], [-5.288, -5.236, 21.335], [-6.351, -1.845, 21.452], [-4.231, -8.643, 21.39], [-2.789, -4.493, 22.317], [-3.826, -1.084, 22.483], [-7.989, -7.883, 22.406], [-3.761, -6.669, 22.534], [-4.799, -3.203, 22.616], [-8.972, -10.031, 22.59], [-5.767, -5.372, 22.661], [-6.83, -1.963, 22.81], [-4.71, -8.808, 22.759], [-3.241, -4.649, 23.664], [-4.333, -1.174, 23.836], [-8.433, -8.05, 23.758], [-7.42, -3.926, 23.872], [-2.116, -0.626, 23.95], [-6.258, -7.419, 23.935], [-5.005, -5.106, 24.465], [-6.073, -1.632, 24.738], [-3.828, -8.711, 24.62]]}, "structure_relaxed_in_r2scan": {"lattice_angstrom": [[-6.291, 0.0, 0.0], [-3.145, -10.195, 0.0], [-1.068, 2.277, 40.781]], "species": ["Sc", "C", "Sc", "Sc", "C", "C", "C", "C", "C", "C", "C", "Sc", "C", "Sc", "Sc", "C", "Sc", "Sc", "Sc", "N", "N", "N", "N", "Al", "Al", "N", "N", "Ga", "N", "Ga", "Ga", "Ga", "N", "Al", "Al", "N", "Al", "N", "N", "N", "Al", "N", "N", "N", "N", "Ga", "Ga", "Ga", "Ga", "Al", "N", "Al", "N", "Al", "N", "Al", "N", "Ga", "N", "Ga", "N", "Ga", "N", "Ga", "N", "Al", "N", "Al", "N", "Al", "N", "Al", "N", "Ga", "N", "Ga", "N", "Ga", "N", "Ga", "N", "Al", "N", "Al", "N", "Al", "N", "Al", "N", "Ga", "N", "Ga", "N", "Ga", "N", "Ga", "N", "Al", "N", "Al", "N", "Al", "N", "Al", "N", "Ga", "N", "Ga", "N", "Ga", "N", "Ga", "N", "Al", "N", "Al", "N", "Al", "N", "Al", "N", "Ga", "N", "Ga", "N", "Ga", "N", "Ga", "N", "Al", "Al", "Al", "Al", "N", "N", "N", "N", "N", "N", "N", "Ga", "N", "Ga", "Ga", "Ga", "Al", "Al", "Al", "N", "Al", "N", "N", "N", "N", "N", "N", "Ga", "Ga", "N", "Sc", "Sc", "Sc", "Sc", "Sc", "C", "C", "C", "Sc", "C", "C", "Sc", "C", "C", "C", "C", "C", "Sc", "Sc", "C", "C", "Sc", "Fe", "Fe", "Fe", "Sc", "Sc", "Sc", "C", "C", "C", "C", "C", "C", "Sc", "Sc", "Sc", "C", "C", "C", "C", "C", "C", "Sc", "Sc", "Sc", "Fe", "Fe", "Fe", "Sc", "Sc", "Sc", "C", "C", "C", "C", "C", "C", "Sc", "Sc", "Sc", "C", "C", "C", "C", "C", "C", "Sc", "Sc", "Sc", "Fe", "Fe", "Fe"], "cartesian_positions_angstrom": [[-7.862, -8.489, -15.314], [-5.58, -7.821, -15.304], [-2.542, -4.969, -15.097], [-3.605, -1.77, -14.992], [-6.688, -4.414, -14.919], [-1.378, -0.907, -14.981], [-3.105, -7.014, -14.439], [-5.446, -0.295, -14.309], [-4.162, -3.722, -14.05], [-6.163, -7.8, -14.094], [-2.024, -0.579, -13.876], [-5.114, -5.794, -13.882], [-7.102, -4.697, -13.467], [-6.235, -2.582, -13.477], [-4.063, -8.593, -13.355], [-8.472, -9.965, -13.12], [-7.839, -6.887, -12.859], [-3.126, -4.137, -11.906], [-3.174, -0.16, -11.76], [-3.147, -7.341, -11.59], [-6.282, -1.934, -11.394], [-3.148, -2.134, -11.351], [-6.362, -6.929, -11.286], [-6.149, -0.08, -11.231], [-6.364, -5.04, -11.26], [-4.66, -9.633, -10.562], [-4.762, -4.487, -10.504], [-4.721, -7.625, -10.514], [-1.583, -4.452, -10.418], [-1.514, -2.506, -10.384], [-4.772, -2.54, -10.378], [-7.918, -7.744, -10.347], [-7.8, -9.673, -10.327], [-4.711, -5.093, -8.689], [-1.57, 0.037, -8.671], [-4.708, -6.994, -8.672], [-1.6, -5.085, -8.653], [-7.889, -6.979, -8.606], [-1.564, -1.854, -8.592], [-4.725, -1.897, -8.576], [-4.689, -0.009, -8.562], [-6.294, -4.533, -7.732], [-3.16, -4.517, -7.726], [-3.148, -9.612, -7.711], [-6.261, -9.599, -7.704], [-6.285, -7.637, -7.734], [-3.164, -7.654, -7.709], [-3.138, -2.561, -7.709], [-6.298, -2.571, -7.691], [-3.149, -5.089, -5.907], [-3.15, -6.983, -5.901], [-6.29, -5.093, -5.911], [-6.289, -6.986, -5.913], [-3.151, -10.188, -5.899], [-6.292, -1.887, -5.892], [-6.281, -10.184, -5.896], [-3.144, -1.885, -5.901], [-4.718, -7.645, -4.994], [-4.718, -9.611, -4.994], [-7.864, -7.645, -4.994], [-7.864, -9.611, -4.994], [-1.573, -2.548, -4.994], [-1.573, -4.514, -4.994], [-4.718, -2.548, -4.994], [-4.718, -4.514, -4.994], [-1.573, -5.086, -3.178], [-7.864, -6.978, -3.178], [-4.718, -5.086, -3.178], [-4.718, -6.978, -3.178], [-7.864, -10.184, -3.178], [-4.718, -1.881, -3.178], [-4.718, -10.184, -3.178], [-1.573, -1.881, -3.178], [-3.145, -7.645, -2.27], [-3.145, -9.611, -2.27], [-6.291, -7.645, -2.27], [-6.291, -9.611, -2.27], [-6.291, -2.548, -2.27], [-6.291, -4.514, -2.27], [-3.145, -2.548, -2.27], [-3.145, -4.514, -2.27], [-6.291, -5.086, -0.454], [-6.291, -6.978, -0.454], [-3.145, -5.086, -0.454], [-3.145, -6.978, -0.454], [-6.291, -10.184, -0.454], [-3.145, -1.881, -0.454], [-3.145, -10.184, -0.454], [-6.291, -1.881, -0.454], [-7.864, -7.645, 0.454], [-7.864, -9.611, 0.454], [-4.718, -7.645, 0.454], [-4.718, -9.611, 0.454], [-4.718, -2.548, 0.454], [-4.718, -4.514, 0.454], [-1.573, -2.548, 0.454], [-1.573, -4.514, 0.454], [-4.718, -5.086, 2.27], [-4.718, -6.978, 2.27], [-1.573, -5.086, 2.27], [-7.864, -6.978, 2.27], [-4.718, -10.184, 2.27], [-1.573, -1.881, 2.27], [-7.864, -10.184, 2.27], [-4.718, -1.881, 2.27], [-6.291, -7.645, 3.178], [-6.291, -9.611, 3.178], [-3.145, -7.645, 3.178], [-3.145, -9.611, 3.178], [-3.145, -2.548, 3.178], [-3.145, -4.514, 3.178], [-6.291, -2.548, 3.178], [-6.291, -4.514, 3.178], [-3.145, -5.086, 4.994], [-3.145, -6.978, 4.994], [-6.291, -5.086, 4.994], [-6.291, -6.978, 4.994], [-3.145, -10.184, 4.994], [-6.291, -1.881, 4.994], [-6.291, -10.184, 4.994], [-3.145, -1.881, 4.994], [-4.722, -7.644, 5.9], [-4.72, -9.608, 5.896], [-7.863, -7.647, 5.897], [-7.858, -9.611, 5.904], [-1.572, -2.547, 5.913], [-1.574, -4.509, 5.891], [-4.717, -2.541, 5.915], [-4.718, -4.504, 5.889], [-1.575, 0.008, 7.703], [-4.722, -5.072, 7.694], [-7.873, -5.078, 7.698], [-4.698, 0.015, 7.722], [-7.87, -6.979, 7.706], [-4.737, -6.971, 7.715], [-1.56, -1.884, 7.74], [-4.709, -1.876, 7.749], [-3.146, -9.597, 8.575], [-6.295, -4.499, 8.575], [-3.155, -4.479, 8.586], [-3.161, -7.633, 8.61], [-6.269, -9.609, 8.641], [-6.303, -7.654, 8.63], [-6.276, -2.546, 8.676], [-3.135, -2.521, 8.678], [-6.302, -0.003, 10.339], [-6.313, -5.095, 10.357], [-3.172, -5.066, 10.38], [-3.162, -6.94, 10.394], [-3.072, 0.062, 10.5], [-6.372, -6.986, 10.453], [-6.259, -1.882, 10.527], [-3.069, -1.847, 10.522], [-7.872, -9.611, 11.272], [-1.573, -4.553, 11.231], [-4.769, -4.599, 11.283], [-7.946, -7.657, 11.322], [-1.532, -2.622, 11.418], [-4.625, -9.501, 11.407], [-4.748, -7.432, 11.611], [-4.596, -2.403, 11.791], [-2.984, -9.598, 12.963], [-7.81, -5.094, 13.253], [-4.818, -4.921, 13.331], [-8.425, -7.328, 13.397], [-3.25, -3.48, 13.511], [-4.608, -0.967, 13.844], [-6.182, -9.217, 14.007], [-5.285, -7.048, 14.014], [-6.316, -3.884, 14.443], [-1.828, -2.169, 14.494], [-1.102, 0.059, 14.591], [-8.182, -8.098, 14.51], [-3.066, -4.231, 14.67], [-3.893, -0.977, 14.934], [-5.735, -7.164, 15.289], [-3.365, -6.586, 15.437], [-4.673, -2.972, 15.668], [-6.819, -3.566, 15.714], [-1.492, -0.313, 15.843], [-8.73, -9.903, 15.838], [-2.276, -4.221, 16.45], [-3.208, -0.826, 16.598], [-7.353, -7.655, 16.38], [-6.079, -5.344, 17.077], [-0.8, -1.979, 17.354], [-4.977, -8.74, 17.226], [-3.916, -4.736, 17.351], [-4.951, -1.343, 17.46], [-2.828, -8.102, 17.325], [-1.378, -4.021, 18.35], [-2.42, -0.583, 18.449], [-6.598, -7.392, 18.307], [-2.336, -6.135, 18.494], [-3.402, -2.732, 18.568], [-7.563, -9.538, 18.59], [-4.405, -4.895, 18.68], [-5.407, -1.485, 18.831], [-3.292, -8.265, 18.706], [-1.873, -4.141, 19.714], [-2.911, -0.728, 19.809], [-7.09, -7.522, 19.686], [-5.997, -3.544, 19.822], [-0.747, -0.089, 19.867], [-4.944, -6.876, 19.781], [-3.564, -4.634, 20.598], [-4.633, -1.256, 20.678], [-2.522, -8.034, 20.601], [-7.441, -5.791, 21.394], [-2.202, -2.369, 21.438], [-6.375, -9.175, 21.433], [-5.273, -5.156, 21.456], [-6.344, -1.748, 21.571], [-4.22, -8.561, 21.516], [-2.776, -4.396, 22.449], [-3.82, -1.001, 22.581], [-8.003, -7.818, 22.481], [-3.761, -6.569, 22.656], [-4.806, -3.131, 22.729], [-8.976, -9.955, 22.731], [-5.774, -5.296, 22.809], [-6.837, -1.886, 22.944], [-4.715, -8.714, 22.893], [-3.226, -4.554, 23.802], [-4.304, -1.114, 23.954], [-8.452, -7.95, 23.853], [-7.41, -3.894, 23.994], [-2.144, -0.499, 24.085], [-6.328, -7.343, 24.018], [-4.967, -5.04, 24.66], [-6.06, -1.618, 24.881], [-3.855, -8.511, 24.764]]}}], "notes_on_the_results": {"notes": ["the search could add or remove atoms at the chemical potentials given, as if from a reservoir, and the interface energy includes what that gained; had the two crystals been their only source, with pure elements left over or the alloy's proportions shifted, the same cells would give 1.75 J/m², or less if those elements reacted in turn"]}, "run_times": ["structure search with the learned potential PET-MAD, 3 runs (220 to 234 atoms): 781 to 1,008 s each on 16 vCPUs (AMD EPYC, Intel Xeon).", "r²SCAN relaxation in our DFT code, 2 runs (232 to 234 atoms): 1,615 to 2,776 s each on 16 vCPUs (Intel Xeon).", "r²SCAN single point in our DFT code (234 atoms): 3,776 s on 60 vCPUs (Intel Xeon).", "r²SCAN single point in our DFT code (232 atoms): 327 s on 60 vCPUs (AMD EPYC)."]}